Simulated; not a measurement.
{"formula": "Cd2P3Cl", "space_group": "C2/c", "property": "Bader charges", "method": {"name": "r²SCAN, with Bader's analysis of the density", "program": "our DFT code", "known_error": "In our tests on over 100 crystals, our DFT code's and VASP's mean charges of an element differed by 0.01 e in the median, and by about 0.3 e at most, in perchlorates, where our DFT code's match a calculation with all the electrons."}, "notes": ["A Bader charge is not an oxidation state: in a salt it's usually smaller, and in an alloy it also counts how the atoms share the space.", "Our own script averages the atoms' charges, and gives any maximum of the density on a bond between two like atoms of a non-metal or metalloid to those atoms.", "The remaining notes are on the crystal's structure and ground state.", "The gap in r²SCAN is typically 20 to 30% too narrow, by our tests."], "values": {"mean_charges_e": {"Cd": 0.78, "P": -0.28, "Cl": -0.71}, "mean_basin_volumes_Å3": {"Cd": 20.2, "P": 21.7, "Cl": 30.2}}, "structure": {"cell": {"a": 8.027, "b": 9.055, "c": 7.6, "beta": 100.58}, "sites": [["Cd", "8f", 0.2433, 0.1514, 0.2868], ["P", "4e", 0, 0.8038, 0.25], ["P", "8f", 0.1159, 0.0463, 0.9653], ["Cl", "4e", 0, 0.3636, 0.25]], "relaxed_in": "r²SCAN", "starting_structure": "a calculated one from the Materials Project"}, "ground_state": {"method": "r²SCAN", "program": "our DFT code", "energy_above_hull_meV_per_atom": 2, "magnetic_order": "none"}, "run_times": {"this_property": ["Our DFT code, r²SCAN single point with Bader charges (12 atoms, 144 k-points): 20 s on 4 vCPUs (AMD EPYC)."]}}